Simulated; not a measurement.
{"formula": "Rb3ScSb2", "space_group": "Ibam", "property": "Mössbauer parameters", "of": {"nucleus": "121Sb"}, "method": {"name": "r²SCAN+rVV10", "program": "dft", "known_error": "In our tests its isomer shifts missed 16 measured ones by 0.5 mm/s on average, and its quadrupole couplings missed 83 measured ones of various elements, three of them Sb's, by 10% in the median."}, "notes": ["The parameters are for atoms at rest. Velocities are for the γ ray of 37.13 keV. The coupling is eQVzz, for the ground level's tabulated quadrupole moment Q of −543 mb (Stone, IAEA, INDC(NDS)-0833, 2021).", "The isomer shift is against InSb, from the density at the nucleus by a straight line that is fitted to the measured shifts of 16 sites. In our tests that line put InSb itself at +0.47 mm/s, and not at zero. How well it ranks similar crystals hasn't been tested.", "Spin–orbit coupling is left out, which can move the gradients at and beside Sb. In our tests it moved some heavy elements' by next to nothing, and Bi's in Bi₂Se₃ by over half.", "The remaining notes are on the crystal's structure and ground state.", "Without spin–orbit coupling, a narrow gap in r²SCAN+rVV10 of a compound of Sb, Te, Hg or Tl can be too wide as well as too narrow."], "values": {"sites": {"Sb": {"isomer_shift_mm_per_s": 1.15, "quadrupole_coupling_mm_per_s": -2.56, "Vzz_1e21_V_per_m2": 5.85, "asymmetry": 0.3, "Vzz_axis": "at 80° to its shortest bond (to Sc)"}}}, "structure": {"cell": {"a": 8.652, "b": 16.106, "c": 7.367}, "sites": [["Rb", "4a", 0, 0, 0.25], ["Rb", "8j", 0.2131, 0.318, 0], ["Sc", "4b", 0.5, 0, 0.25], ["Sb", "8j", 0.1855, 0.5957, 0]], "relaxed_in": "r²SCAN+rVV10", "starting_structure": "a guess, made by putting other elements into another crystal's structure, and relaxing or resizing it with learned potentials"}, "ground_state": {"method": "r²SCAN+rVV10", "program": "dft", "energy_above_hull_meV_per_atom": 0, "magnetic_order": "none"}, "notes_on_the_results": {"notes": ["By Löwdin's projections, Sb's valence shell holds 1.71 s and 4.55 p electrons, of which the p orbital along the axis of Vzz holds 1.52 electrons, and the two across it 1.51 each on average. These counts move charge from anions to cations, so they compare only between sites with like neighbours, and to about 0.03 electron. In our tests an imbalance of under 0.2 electron followed the gradient poorly. In a few test crystals an s electron was worth about −19 mm/s of shift, and a p electron +1."]}, "run_times": {"this_property": ["r²SCAN+rVV10 single point with electric field gradients (12 atoms, 75 k-points): 57 s on 4 vCPUs (Intel Xeon).", "r²SCAN+rVV10 single point (12 atoms, 75 k-points): 93 s on 4 vCPUs (Intel Xeon).", "Together these used 10 vCPU-minutes."]}}